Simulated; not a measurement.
{"series": "Exchange of hydroxide, oxide or water for H₃PO₄, to give M(IV) with 2 × phosphate, at a net charge of −2", "what_changes": "the element M", "about": "These values are gathered from the members' own records, and the series may have further members that aren't given here. A pair of members is compared in the methods that have both. The methods disagree on it if two put it in opposite orders, each by more than any stated margin, and it's otherwise too close to tell if one is within that margin. Signs are counted likewise. A percentage is null where the mean size is within the margin. Agreement between methods doesn't show that they're right.", "quantities": [{"quantity": "log₁₀ K of exchange, with 12 outer waters", "methods_and_checks": ["Single points in def2-TZVPD and SMD water, with any CCSD(T) in a local approximation (DLPNO) and near its basis limit, on B3LYP-D4's structures and vibrations of the lowest forms that a learned potential proposed, at 25 °C. Any CCSD(T) has ωB97M-V's outer waters. All methods share their arrangements, which scatter by about 6 kJ/mol a solute, so small differences between members may be chance. We found too few measured constants of this sort to check it. As a rough guide, this is the check of our binding constants. Against 553 binding constants that were measured, or follow from measured constants, ωB97M-V's values with 12 outer waters were 2.5 powers of ten off on average (50% of their mean size), with a mean error of +1.8.", {"for": ["Ti"], "about": "The local approximation can err more for a metal's oxo ions than for other species. On seven such reactions it was within 0.04 eV of canonical CCSD(T) for four, and off by 1.0, 2.2 and 2.3 powers of ten for the rest, the last being for HMnO₄'s pKa with no outer waters, which it puts at −2.0 against the canonical −4.3 (about 50% off)."}], "members": [{"member": "Ti", "note": "[Ti(PO₄)(OH)₃(H₂O)]²⁻ + H₃PO₄ ⇌ [Ti(HPO₄)₂(OH)₂(H₂O)]²⁻ + H₂O.", "ωB97M-V": 7.0, "PBE0-D3(BJ)": 5.3, "r²SCAN-D4": 4.0, "CCSD(T)": 7.4}, {"member": "Ge", "note": "[Ge(HPO₄)(OH)₄]²⁻ + H₃PO₄ ⇌ [Ge(HPO₄)(H₂PO₄)(OH)₃(H₂O)]²⁻.", "ωB97M-V": 6.3, "PBE0-D3(BJ)": 4.1, "r²SCAN-D4": 5.3}, {"member": "Hf", "note": "[Hf(HPO₄)(OH)₄(H₂O)]²⁻ + H₃PO₄ ⇌ [Hf(HPO₄)(H₂PO₄)(OH)₃(H₂O)]²⁻ + H₂O.", "ωB97M-V": 6.4, "PBE0-D3(BJ)": 5.9, "r²SCAN-D4": 4.4}], "agreement": {"margin": 0.5, "all methods": {"on_each_member's_sign": {"agree": 3, "disagree": 0}, "on_each_pair's_order": {"agree": 0, "disagree": 3}}, "PBE0-D3(BJ) against ωB97M-V": {"on_each_member's_sign": {"agree": 3, "disagree": 0}, "on_each_pair's_order": {"agree": 1, "disagree": 1, "too_close_to_tell": 1}, "mean_difference": -1.47, "mean_absolute_difference_as_percent_of_the_mean_size": 22.3, "mean_absolute_difference_in_changes_between_members_as_percent_of_their_mean_size": null}, "r²SCAN-D4 against ωB97M-V": {"on_each_member's_sign": {"agree": 3, "disagree": 0}, "on_each_pair's_order": {"agree": 0, "disagree": 1, "too_close_to_tell": 2}, "mean_difference": -2.0, "mean_absolute_difference_as_percent_of_the_mean_size": 30.5, "mean_absolute_difference_in_changes_between_members_as_percent_of_their_mean_size": null}}}, {"quantity": "log₁₀ K of exchange, with no outer waters", "methods_and_checks": ["Single points in def2-TZVPD and SMD water, with any CCSD(T) in a local approximation (DLPNO) and near its basis limit, on B3LYP-D4's structures and vibrations of the lowest forms that a learned potential proposed, at 25 °C. Each species' form was chosen by ωB97M-V, allowing for outer waters, and so needn't be its lowest without them, or in another method. We found too few measured constants of this sort to check it. As a rough guide, this is the check of our binding constants. Against 553 binding constants that were measured, or follow from measured constants, ωB97M-V's values with no outer waters were 9.3 powers of ten off on average (185% of their mean size), with a mean error of +9.3.", {"for": ["Ti"], "about": "The local approximation can err more for a metal's oxo ions than for other species. On seven such reactions it was within 0.04 eV of canonical CCSD(T) for four, and off by 1.0, 2.2 and 2.3 powers of ten for the rest, the last being for HMnO₄'s pKa with no outer waters, which it puts at −2.0 against the canonical −4.3 (about 50% off)."}], "members": [{"member": "Ti", "note": "[Ti(PO₄)(OH)₃(H₂O)]²⁻ + H₃PO₄ ⇌ [Ti(HPO₄)₂(OH)₂(H₂O)]²⁻ + H₂O.", "ωB97M-V": 13.3, "PBE0-D3(BJ)": 14.2, "r²SCAN-D4": 13.6, "LC-ωPBE-D3(BJ)": 14.2, "CCSD(T)": 13.6}, {"member": "Ge", "note": "[Ge(HPO₄)(OH)₄]²⁻ + H₃PO₄ ⇌ [Ge(HPO₄)(H₂PO₄)(OH)₃(H₂O)]²⁻.", "ωB97M-V": 6.8, "PBE0-D3(BJ)": 7.6, "r²SCAN-D4": 8.6, "LC-ωPBE-D3(BJ)": 7.1}, {"member": "Hf", "note": "[Hf(HPO₄)(OH)₄(H₂O)]²⁻ + H₃PO₄ ⇌ [Hf(HPO₄)(H₂PO₄)(OH)₃(H₂O)]²⁻ + H₂O.", "ωB97M-V": 14.2, "PBE0-D3(BJ)": 14.8, "r²SCAN-D4": 14.4, "LC-ωPBE-D3(BJ)": 15.1}], "agreement": {"margin": 0.5, "all methods": {"on_each_member's_sign": {"agree": 3, "disagree": 0}, "on_each_pair's_order": {"agree": 3, "disagree": 0}}, "PBE0-D3(BJ) against ωB97M-V": {"on_each_member's_sign": {"agree": 3, "disagree": 0}, "on_each_pair's_order": {"agree": 3, "disagree": 0}, "mean_difference": 0.767, "mean_absolute_difference_as_percent_of_the_mean_size": 6.7, "mean_absolute_difference_in_changes_between_members_as_percent_of_their_mean_size": 4.1}, "r²SCAN-D4 against ωB97M-V": {"on_each_member's_sign": {"agree": 3, "disagree": 0}, "on_each_pair's_order": {"agree": 3, "disagree": 0}, "mean_difference": 0.767, "mean_absolute_difference_as_percent_of_the_mean_size": 6.7, "mean_absolute_difference_in_changes_between_members_as_percent_of_their_mean_size": 21.6}, "LC-ωPBE-D3(BJ) against ωB97M-V": {"on_each_member's_sign": {"agree": 3, "disagree": 0}, "on_each_pair's_order": {"agree": 3, "disagree": 0}, "mean_difference": 0.7, "mean_absolute_difference_as_percent_of_the_mean_size": 6.1, "mean_absolute_difference_in_changes_between_members_as_percent_of_their_mean_size": 8.1}}}, {"quantity": "the product's shortest bond from the centre to that ligand, in Å", "methods_and_checks": ["B3LYP-D4 in C-PCM water, with no outer waters. Each species' form was chosen by ωB97M-V, allowing for outer waters, and so needn't be its lowest without them, or in another method."], "members": [{"member": "Ti", "note": "In [Ti(HPO₄)₂(OH)₂(H₂O)]²⁻.", "B3LYP-D4": 1.902}, {"member": "Ge", "note": "In [Ge(HPO₄)(H₂PO₄)(OH)₃(H₂O)]²⁻.", "B3LYP-D4": 1.918}, {"member": "Hf", "note": "In [Hf(HPO₄)(H₂PO₄)(OH)₃(H₂O)]²⁻.", "B3LYP-D4": 2.11}]}]}